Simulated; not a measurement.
{"defect": "a vacancy of O", "passivant": "NH", "place": "6.2 Å into the amorphous SiO₂ from interface 1, monoclinic HfO₂(001) under amorphous SiO₂", "stack": "monoclinic HfO₂(001) on amorphous SiO₂", "series": ["the passivants of one O vacancy (at O257, a vacancy of O) in a stack of monoclinic HfO₂(001) on amorphous SiO₂, by the passivant", "NH at the O vacancy of amorphous SiO₂ in a stack of monoclinic HfO₂(001) on amorphous SiO₂, by its depth at interface 1, monoclinic HfO₂(001) under amorphous SiO₂"], "model": "The clean cell has 267 atoms and is 11.5 × 11.6 Å in the plane. It repeats 13 Å of monoclinic HfO₂ and 14 Å of amorphous SiO₂, with no vacuum. The periodic stack has 13 Å of monoclinic HfO₂(001), at its own lattice, and 14 Å of amorphous SiO₂, with two abrupt interfaces and no hydrogen. The glass was melted and quenched between the crystal's faces, with springs to keep the crystal whole, on the learned potential NEP89, and then annealed on the learned potential PET-MAD, while a restraint kept the layers from polarising along the normal. This one was chosen from 8 that r²SCAN relaxed, by their energies, gaps, built-in fields and odd coordinations. r²SCAN aged it by keeping whichever of 377 local disturbances lowered it, and relaxed its atoms and its period. It is one model of many possible local structures.", "method": "Plane-wave PAW DFT in our DFT code, with waves that fade out about a cutoff of 510 eV and end at 561, the one k-point (¼, ¼, ¼) and 0.01 eV of Gaussian smearing. The meta-GGA r²SCAN and the screened hybrid HSE06 each relaxed all the atoms, at a fixed lattice. The learned potential PET-MAD, which knows no charge, relaxed 48 starts of the bare defect and 84 with the passivant, and proposed their forms. Rough neutral single points, and then the relaxed states' orbitals, suggested which charges could be stable with the Fermi level between about -0.6 and 6.9 eV on HSE06's scale below. No charge past ±4 was tried, nor past ±2 in a cell that differs from the clean one only by an O atom or an added H. This case is an exception, as its search went on to +6. r²SCAN relaxed the likeliest forms, and any that were built by rule, with the charge +2, +1 or 0 when bare and +6, +4, +3, +2, +1 or 0 with the passivant. In each charge that the bare defect or the passivated one held, it also relaxed any new form among the lowest two that another learned potential found from those forms and 32 or more distortions. For the bare and the passivated defect that search had two rounds, whose starts and forms are counted together, repeats included. The second had more and other distortions, and handed up to twice as many forms to r²SCAN. There were also starts with the guest bonded to nearby O atoms, as nitrite, sulfite or selenite, and with any H of its own as a proton beside it. In the end, in the model of the images, one Gaussian and its dipole were replaced, unless that gave a lower energy, by three Gaussian charges of either sign, at the defect's centre and 4 Å above and below it, which add up to its own and are fitted to the far atoms' potential. The forms were then ranked again. HSE06 relaxed the lowest of them, and further starts. Each charge's lowest state was then solved again with a free spin and a search for lower electronic states. A charge counts only if it stays at the defect, and its periodic images are removed by this study's own solution of Komsa and Pasquarello's model for layered dielectrics. The single points are only of the charges that HSE06 holds. So small a cell can't show a shallow level. A layer's band edges are calculated apart, in the same functional on a k-mesh, and lined up by the potential at its inner atoms. They are the bulk material's, and lack a thin layer's confinement, though a monolayer's are those of the lone sheet. A crystal's have r²SCAN's shift from spin–orbit coupling, which nothing else has, and a glass's lie in the tails of its bands. No energy has vibrations or temperature.", "known_errors": "Against 10 measured activation energies of H₂'s reaction with dangling bonds and of the H's loss, with zero-point terms, HSE06 was 0.35 eV off on average (16% of their size). That missed our marks, but beat predicting no change between like cases. The others' mean misses were: HISS 0.36 eV (17%), r²SCAN 0.39 eV (18%). At the Si and Ge of a channel, its barriers counted from H₂ in the gas were on average 0.33 eV too low (21%), and its energies to free an H atom 0.48 eV too high (18%). Some of the measured barriers count from H₂ dissolved in the oxide, which could move that first error by 0.1 eV (6%) either way. Those are all in Si, SiGe, SiC or SiO₂, and no other material's, passivant's or step's energy was checked. r²SCAN's anharmonic X–H stretches were on average 2.6% from 12 measured ones, some of them on free surfaces. That failed our check, as it did no better between like cases than predicting no change. Against 10 measured levels of dangling bonds at Si and SiC under SiO₂, HSE06 was 0.58 eV off on average (28% of the gap). That failed our check, as it did no better between like cases than predicting no change. On Si its +1/0 levels were on average 0.31 eV too low (28%), and its 0/−1 levels 0.13 eV too high (12%). On SiC those of a C adatom over a second-layer C, which may not be the measured centre, were 2.01 eV too high (62%). Against 46 measured levels of main-group defects in bulk crystals, placed in the middle of such stacks' channels, HSE06 gave a value for 43, and was 0.13 eV off on average (7% of the gap). That missed our marks, but beat predicting no change between like cases. Against 24 measured levels of transition metals placed likewise, HSE06 was 0.18 eV off on average (13% of the gap). That passed our check. Against 9 measured levels in insulators, which are less surely assigned, HSE06 gave a value for 7, and was 0.54 eV off on average (8% of the insulator's calculated gap), mostly too low. That missed our marks, but beat predicting no change between like cases. Against 36 measured valence offsets at insulators, HSE06 was 0.73 eV off on average (36% of their size), mostly too low. That missed our marks, but beat predicting no change between like cases. HSE06's isotropic hyperfine couplings were a median of 22% from 9 measured ones. That missed our marks, but beat predicting no change between like cases. This stack's HSE06 barrier for holes from monoclinic HfO₂ into amorphous SiO₂, as a mean over its interfaces, is 0.44 eV (43%) under the median of 2 laboratories' measurements. A 4×4 k-mesh moved r²SCAN's formation energies of seven defects by up to 0.03 eV (about 1%) in a stack on Si that is 12 Å wide, and a Si vacancy's by 0.18 eV (about 5%) in one of 11 Å. The search for forms had one round unless the method says two, and it can miss a lower one, above all in a glass. After one round, a harder search put some charge over 0.1 eV lower in r²SCAN in 18 of 70 random defects, by 0.55 eV on average (19% of those formation energies) and up to 1.3. After two, a third round did so in 8 of 50 others, by 0.47 eV on average (23% of those formation energies) and up to 1.0. A state with fewer than two unpaired electrons had our DFT code's light search for lower electronic states, and its standard one lowered none of 180 such states. In 139 defects, VASP's r²SCAN levels on the same structures differed by 0.02 eV on average (0.8% of the first layer's HSE06 gap). In 73 cases drawn at random, a wider search from another seed found a passivated form over 0.1 eV lower in r²SCAN for 21, by up to 3.44 eV (74% of its binding energy). In 69 cases, VASP's r²SCAN binding energy on the same structures differed by 0.03 eV on average (0.5%).", "notes": ["Bare: In HSE06 these atoms have left their sites in the clean stack, by up to 2.2 Å: in charge +2, O255. The energies and levels of such a charge include that rearrangement.", "Bare: In charge +2 the atoms ended in different forms in HSE06 and r²SCAN, so part of their difference is one of structure.", "Bare: The defect may have further levels in its own layer's wider gap, since a charge whose orbital lies in the bands of monoclinic HfO₂ can't be kept on it here.", "Bare: At a level outside the gap of monoclinic HfO₂, one of the two charges would in time give its carrier to those bands. It stays at the defect here, since this thin cell's gap is wider or its own atoms hold it.", "With the passivant: The defect may have further levels in its own layer's wider gap, since a charge whose orbital lies in the bands of monoclinic HfO₂ can't be kept on it here."], "conventions": "Edges, levels and orbitals count from each functional's own valence edge of monoclinic HfO₂, where that layer comes nearest to the bare defect. A built-in field makes that edge vary with depth, which moves any energy that changes the charge. A binding energy is what it takes to remove the passivant, and a reaction energy is negative where passivation gives energy off. An energy at an edge or at mid-gap has the Fermi level there in monoclinic HfO₂, and each defect in its lowest held charge. Atoms keep their numbers in the clean stack, added ones follow those, and z runs across the layers. Each near atom is at its periodic image nearest the defect, so a bond may cross the cell's edge. An IAO charge is an atom's charge in our DFT code's intrinsic atomic orbitals.", "band_edges_eV": {"HSE06": {"monoclinic HfO₂": {"valence": 0.0, "conduction": 5.68}, "amorphous SiO₂": {"valence": -0.55, "conduction": 6.92}}, "HISS": {"monoclinic HfO₂": {"valence": 0.0, "conduction": 6.51}, "amorphous SiO₂": {"valence": -0.62, "conduction": 7.92}}, "TASK": {"monoclinic HfO₂": {"valence": 0.0, "conduction": 5.51}, "amorphous SiO₂": {"valence": -0.49, "conduction": 8.01}}, "r²SCAN": {"monoclinic HfO₂": {"valence": 0.0, "conduction": 4.58}, "amorphous SiO₂": {"valence": -0.45, "conduction": 5.91}}, "G₀W₀ from HSE06, in the bulk crystal, on HSE06's scale, with no like correction to the defect's levels": {"known_error": "G₀W₀'s edges aren't shown to be better than the hybrids'. It has no vertex terms or vibrations, its gap of Si is 1.41 eV, or 26% over the 1.12 measured at room temperature, and a start from r²SCAN made seven crystals' gaps 6 to 15% narrower.", "monoclinic HfO₂": {"valence": -0.84, "conduction": 5.76}}}, "binding_energy_eV": {"against a free NH radical": {"with both in charge +1": {"HSE06": 5.3, "HISS": 5.43}, "with both in charge 0": {"HSE06": 5.72, "HISS": 5.88}, "at the valence edge": {"HSE06": -0.42, "HISS": -0.96}, "at mid-gap": {"HSE06": 4.57, "HISS": 4.32}, "at the conduction edge": {"HSE06": 5.72, "HISS": 5.88}}}, "reaction_energy_at_mid-gap_eV": {"exchanging atoms with N₂ molecules and H₂ molecules": {"HSE06": -1.1, "HISS": -1.02}, "from NH₃, giving off H₂": {"HSE06": 0.01, "HISS": 0.21}}, "effect on the gap of monoclinic HfO₂": {"bare, it has a deep level in the gap; with the passivant, it has a deep level in the gap": ["HSE06", "HISS", "TASK"], "bare, it has a deep level in the gap; with the passivant, it is neutral across the gap": ["r²SCAN"]}, "lowest_held_charges_as_the_Fermi_level_rises_through_that_gap": {"bare": {"HSE06": ["+2", "0"], "HISS": ["+2", "0"], "TASK": ["+2", "0"], "r²SCAN": ["+2", "0"]}, "passivated": {"HSE06": ["+1", "0"], "HISS": ["+1", "0"], "TASK": ["+1", "0"], "r²SCAN": ["0"]}}, "charge_transition_levels_eV": {"bare": {"+2/+1, which are never the lowest together in HSE06": {"HSE06": 5.72, "HISS": 6.39, "TASK": 5.96}, "+2/0": {"HSE06": 3.42, "HISS": 4.03, "TASK": 3.4}, "+1/0, which are never the lowest together in HSE06": {"HSE06": 1.11, "HISS": 1.68, "TASK": 0.84, "r²SCAN": 0.48}}, "passivated": {"+1/0": {"HSE06": 0.69, "TASK": 0.11}}}, "agreement_of_the_functionals": {"spread_of_the_binding_energy_at_mid-gap": "1.57 eV, or 34% of HSE06's binding energy", "all_give_the_reaction_with_the_elements_one_sign": true}, "bare_at_mid-gap_in_HSE06": [{"charge": "+2", "net_spin_moment_mu_B": 0, "atoms": [{"atom": "Si176", "bonds_angstrom": {"O201": 1.577, "O222": 1.604, "O210": 1.623, "O150": 1.793}, "bond_angles_degrees": [88.3, 102.7, 111.8, 115.0, 117.0, 118.1], "iao_charge": 1.84, "iao_charge_in_the_clean_stack": 1.84}, {"atom": "Si165", "bonds_angstrom": {"O246": 1.608, "O194": 1.616, "O221": 1.618, "O231": 1.629}, "bond_angles_degrees": [104.2, 105.3, 107.4, 110.0, 113.8, 116.4], "iao_charge": 1.85, "iao_charge_in_the_clean_stack": 1.84}, {"atom": "Hf45", "bonds_angstrom": {"O249": 1.949, "O124": 2.08, "O138": 2.09, "O117": 2.135, "O106": 2.183, "O98": 2.193}, "iao_charge": 1.59, "iao_charge_in_the_clean_stack": 1.57}, {"atom": "O255", "bonds_angstrom": {"Si184": 1.609, "Si157": 1.62}, "bond_angles_degrees": [137.4], "iao_charge": -0.9, "iao_charge_in_the_clean_stack": -0.87}, {"atom": "Hf50", "bonds_angstrom": {"O266": 1.913, "O111": 2.063, "O130": 2.071, "O135": 2.079, "O104": 2.18, "O133": 2.275}, "iao_charge": 1.59, "iao_charge_in_the_clean_stack": 1.61}, {"atom": "Si184", "bonds_angstrom": {"O202": 1.603, "O255": 1.609, "O146": 1.611, "O215": 1.636}, "bond_angles_degrees": [103.0, 104.9, 107.2, 111.3, 112.5, 116.8], "iao_charge": 1.8, "iao_charge_in_the_clean_stack": 1.8}, {"atom": "O194", "bonds_angstrom": {"Si157": 1.599, "Si165": 1.616}, "bond_angles_degrees": [158.5], "iao_charge": -0.91, "iao_charge_in_the_clean_stack": -0.89}], "distances_across_the_defect_angstrom": {"Si176–Si165": 4.1}, "new_bonds_angstrom": {"O150–Si176": 1.79, "Si165–O194": 1.62, "Si184–O255": 1.61}, "broken_bonds_angstrom": {"Hf45–O255": 3.68, "Hf50–O255": 4.03, "Si184–O194": 3.47}, "largest_move_of_a_host_atom_angstrom": {"within 5 Å": 2.02, "beyond": 2.19}, "included_correction_for_periodic_images_eV": 0.66}], "passivated_in_HSE06": [{"charge": "+1", "net_spin_moment_mu_B": 1, "atoms": [{"atom": "N268", "bonds_angstrom": {"H269": 1.022, "Si176": 1.784, "Si165": 1.786}, "bond_angles_degrees": [117.1, 120.6, 122.3], "iao_charge": -0.65}, {"atom": "H269", "bonds_angstrom": {"N268": 1.022}, "iao_charge": 0.37}], "new_bonds_angstrom": {"Si165–N268": 1.79, "Si176–N268": 1.78, "N268–H269": 1.02}, "largest_move_of_a_host_atom_angstrom": {"within 5 Å": 0.16, "beyond": 0.14}, "hirshfeld_spins": {"N268": 0.7}, "hyperfine_couplings_MHz": [{"atom": "N268", "isotope": "N-14", "isotropic": 30.9, "principal_values": [-10.3, -10.2, 113.1]}, {"atom": "H269", "isotope": "H-1", "isotropic": -58.8, "principal_values": [-106.7, -66.5, -3.3]}, {"atom": "O231", "isotope": "O-17", "isotropic": -16.2, "principal_values": [-50.3, 0.8, 0.9]}, {"atom": "O222", "isotope": "O-17", "isotropic": -11.3, "principal_values": [-39.9, 2.9, 3.0]}], "localised_orbitals": [{"eV": 1.08, "spin": "down", "filling": 0.0, "share_on_the_near_atoms": 0.98, "largest_shares": {"N268": 0.64}}], "included_correction_for_periodic_images_eV": 0.2}, {"charge": "0", "net_spin_moment_mu_B": 0, "atoms": [{"atom": "N268", "bonds_angstrom": {"H269": 1.009, "Si176": 1.684, "Si165": 1.686}, "bond_angles_degrees": [117.2, 118.9, 123.9], "iao_charge": -1.11}, {"atom": "H269", "bonds_angstrom": {"N268": 1.009}, "iao_charge": 0.34}], "new_bonds_angstrom": {"Si165–N268": 1.69, "Si176–N268": 1.68, "N268–H269": 1.01}, "largest_move_of_a_host_atom_angstrom": {"within 5 Å": 0.15, "beyond": 0.13}, "localised_orbitals": [{"eV": 0.55, "spin": "both", "filling": 1.0, "share_on_the_near_atoms": 0.97, "largest_shares": {"N268": 0.61}}], "included_correction_for_periodic_images_eV": 0.0, "near_atoms_angstrom": {"N268": [0.14, 0.44, -0.19], "H269": [-0.14, -0.44, 0.19], "Si176": [1.38, 1.27, 0.59], "Si165": [-0.61, 0.99, -1.6], "O198": [0.49, -0.93, 2.49], "O222": [0.78, 1.7, 2.05], "O231": [-0.05, 0.03, -2.79], "O246": [-2.21, 0.87, -1.49], "O210": [2.65, 0.32, 0.86], "O192": [-1.21, -2.15, -1.94], "O221": [-0.2, 2.55, -1.83], "O201": [1.87, 2.52, -0.31], "Si156": [0.31, 0.57, 3.11], "Si186": [-0.17, -1.56, -3.02], "O225": [-0.78, 0.21], "Si167": [1.3, 3.16, -1.7], "Si168": [1.5, -2.14, 2.89], "Si179": [-1.68, -3.45, -1.12], "O224": [1.07, 2.03]}}], "hydrogen's_vibrations_in_r²SCAN": {"charge": "0", "stretches_with_only_that_bond's_atoms_moving_per_cm": [{"bond": "N268–H269", "length_angstrom": 1.011, "with_H": {"harmonic": 3562, "anharmonic_fundamental": 3421}, "with_D": {"harmonic": 2603, "anharmonic_fundamental": 2527}}]}, "higher_forms_with_the_passivant": {"charge 0": {"r²SCAN": [{"eV_higher": 2.62, "net_spin_moment_mu_B": 0, "new_bonds_angstrom": {"Si165–N268": 1.64, "Si176–N268": 1.6, "O210–H269": 0.97}}]}}, "charges_tried_and_not_held_with_the_passivant": {"HSE06": {"+6": "the charge or a change of bonds went elsewhere in the stack", "+2": "the charge or a change of bonds went elsewhere in the stack"}, "r²SCAN": {"+6": "a hole lay in the stack's own filled states, wholly or in part", "+4": "a hole lay in the stack's own filled states, wholly or in part", "+3": "a hole lay in the stack's own filled states, wholly or in part"}}, "run_times": ["r²SCAN relaxation in our DFT code, 17 runs (266 to 267 atoms): 128 to 739 s each on 16 vCPUs (AMD EPYC, Intel Xeon, Intel Xeon Platinum 8488C).", "search of the defect's forms with the learned potential PET-MAD, 4 runs (266 to 268 atoms): 184 to 595 s each on 16 vCPUs (AMD EPYC, Intel Xeon).", "r²SCAN single point with a search for lower states in our DFT code, 4 runs (266 to 267 atoms): 174 to 390 s each on 32 vCPUs (AMD EPYC, Intel Xeon).", "r²SCAN rough single points on the proposed forms in our DFT code, 8 runs (266 to 268 atoms): 83 to 343 s each on 16 vCPUs (AMD EPYC, AMD EPYC 9755, Intel Xeon, Intel Xeon 6975P-C).", "relaxations with a learned potential, and not DFT, 8 runs (266 to 268 atoms): 5 to 21 s each on one shared H100.", "HSE06 relaxation in our DFT code, 4 runs (266 to 267 atoms): 445 to 2,389 s each on 32 vCPUs (AMD EPYC, AMD EPYC 9755, Intel Xeon).", "HSE06 single point with a search for lower states in our DFT code (267 atoms): 61 s on one H200.", "HSE06 single point with a search for lower states in our DFT code, 3 runs (266 atoms): 2,908 to 3,293 s each on 32 vCPUs (AMD EPYC, AMD EPYC 9755).", "r²SCAN relaxation in our DFT code, 32 runs (268 atoms): 14 to 63 s each on one H100.", "r²SCAN single point with a search for lower states in our DFT code (268 atoms): 19 s on one H100.", "HSE06 relaxation in our DFT code, 5 runs (268 atoms): 19 to 127 s each on one H100.", "HSE06 single point with a search for lower states in our DFT code, 2 runs (268 atoms): 63 to 67 s each on one H100.", "HISS single point with a search for lower states in our DFT code, 4 runs (266 to 268 atoms): 80 to 104 s each on one H100.", "HISS single point with a search for lower states in our DFT code (267 atoms): 89 s on one H200.", "HISS single point with a search for lower states in our DFT code (266 atoms): 5,682 s on 32 vCPUs (Intel Xeon).", "TASK single point with a search for lower states in our DFT code, 3 runs (266 atoms): 205 to 944 s each on 32 vCPUs (AMD EPYC, AMD EPYC 9755, Intel Xeon).", "TASK single point with a search for lower states in our DFT code (267 atoms): 20 s on one H200.", "TASK single point with a search for lower states in our DFT code, 2 runs (268 atoms): 20 to 22 s each on one H100.", "r²SCAN displacements of hydrogen in our DFT code (268 atoms): 709 s on 16 vCPUs (AMD EPYC 9755)."]}